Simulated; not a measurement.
{"formula": "WB2", "space_group": "P6_3/mmc", "property": "relaxed structure and ground state", "method": {"name": "rVV10", "program": "VASP 6.6.1", "in_general": "The crystal is relaxed with density functional theory in VASP, a plane-wave PAW code, using rVV10, a nonlocal van der Waals functional, with spin. DFT starts from a learned potential's guess (PET-MAD or PET-OMat) where that lies near the starting structure, and from the starting structure too where the guess goes far. A few collinear magnetic orders are tried wherever a moment survives, and the relaxation keeps the starting symmetry unless such an order lowers it. All this is at 0 K, for perfectly ordered crystals, without zero-point energy, spin–orbit coupling or a Hubbard U. VASP gives the energies, forces and stresses, and our own optimiser moves the atoms and the cell, with the stress corrected for the finite cutoff.", "caveats": ["This compound was long called W₂B₅, but is now known to be W₂B₄."]}, "values": {"volume_Å3_per_atom": 9.35, "density_g_per_cm3": 12.16, "formation_energy_eV_per_atom": -0.27, "band_gap_eV": 0.0, "magnetic_order": "none"}, "structure": {"cell": {"a": 3.025, "c": 14.16}, "sites": [["W", "4f", "1/3", "2/3", 0.6349], ["B", "2b", 0, 0, 0.25], ["B", "2c", "1/3", "2/3", 0.25], ["B", "4f", "1/3", "2/3", 0.0224]], "relaxed_in": "rVV10", "starting_structure": "a calculated one from the Materials Project", "before_relaxation": {"space_group": "P6_3/mmc", "cell": {"a": 3.015, "c": 13.957}, "sites": [["W", "4f", "1/3", "2/3", 0.6356], ["B", "2b", 0, 0, 0.25], ["B", "2c", "1/3", "2/3", 0.25], ["B", "4f", "1/3", "2/3", 0.0233]]}}, "measured": ["Measured at an unlisted temperature: a = 2.983 Å and c = 13.879 Å (Arkiv foer Kemi 30, 115, 1969; COD 1510852). The relaxed volume is 4.9% larger. In the measured cell, the relaxed fractional coordinates put every atom within 0.04 Å of its measured place."], "notes_on_the_results": {"notes": ["Relaxed WB₂: space group P6_3/mmc, 12 atoms in the primitive cell, 9.35 Å³ per atom, 12.16 g/cm³", "Neighbours: W has 10 B (1 at 2.23, 3 at 2.36 and 6 at 2.39 Å) and 7 W (6 at 3.02 and 1 at 3.26 Å). B1 has 3 B at 1.75 Å and 6 W at 2.39 Å. B2 has 3 B at 1.75 Å and 6 W at 2.39 Å. B3 has 3 B at 1.86 Å and 4 W (1 at 2.23 and 3 at 2.36 Å).", "Formation energy: −0.270 eV per atom, from bcc W (space group Im-3m) and α-rhombohedral B (space group R-3m).", "Magnetism: no moments. No lower state came from starting with parallel spins.", "Band gap (rVV10): none, so it is a metal. The density of states at the Fermi level, averaged over about 0.1 eV, is 0.27 per eV per atom."]}, "run_times": {"this_calculation": ["The learned potential PET-MAD, first guess at the structure, which DFT may not use (12 atoms): 14 s on 4 vCPUs (Intel Xeon).", "VASP, rVV10 single point, 4 runs (12 atoms): from 43 s (363 k-points, light settings) to 95 s (363 k-points, spin-polarised, light settings) on 16 vCPUs, summing to 4.0 min.", "The learned potential PET-OMat, finite-difference Hessian to precondition DFT's relaxation, 2 runs (12 atoms): 9 to 12 s each on 4 vCPUs (Intel Xeon).", "VASP, rVV10 relaxation, 2 runs (12 atoms, 3 steps): 77 s (300 k-points) and 2.4 min (507 k-points) on 16 vCPUs (AMD EPYC).", "VASP, rVV10 single point with band energies (12 atoms, 507 k-points, bands at 114 k-points): 1.9 min on 16 vCPUs (AMD EPYC).", "Together these used 2.6 vCPU-hours."]}}